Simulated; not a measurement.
{"formula": "V2O3F3", "space_group": "P1", "property": "altermagnetism and spin splitting", "method": {"name": "r²SCAN+U (U = 1 eV on V)", "program": "dft", "known_error": "Its classing of a given order agreed with a second analysis for all 137 antiferromagnets in our tests, so it is as sure as the calculated order and structure."}, "notes": ["The remaining notes are on the crystal's structure and ground state.", "r²SCAN+U can choose the wrong magnetic order, or give one to a crystal that really has none.", "A U can give moments to a compound with one d electron that really has none, as it does the metal SrVO₃, and VO₂, whose ions really pair."], "caution": "The crystal's structure or ground state is in some doubt; see the notes after the results.", "structure": {"cell": {"a": 5.124, "b": 5.16, "c": 9.086, "alpha": 75.01, "beta": 73.62, "gamma": 60.61}, "sites": [["V", "1a", 0, 0, 0], ["V", "1a", 0.1777, 0.2673, 0.2607], ["V", "1a", 0.4041, 0.5366, 0.5001], ["V", "1a", 0.6966, 0.787, 0.7606], ["O", "1a", 0.0856, 0.7062, 0.6203], ["O", "1a", 0.153, 0.0653, 0.1146], ["O", "1a", 0.286, 0.4617, 0.3712], ["O", "1a", 0.3018, 0.8279, 0.8682], ["O", "1a", 0.7423, 0.9483, 0.8753], ["O", "1a", 0.8586, 0.3105, 0.3748], ["F", "1a", 0.4313, 0.8825, 0.3746], ["F", "1a", 0.5014, 0.1437, 0.6175], ["F", "1a", 0.5806, 0.2074, 0.1187], ["F", "1a", 0.6547, 0.5626, 0.6194], ["F", "1a", 0.8913, 0.3818, 0.8722], ["F", "1a", 0.9948, 0.6434, 0.1217]], "relaxed_in": "r²SCAN+U (U = 1 eV on V)", "starting_structure": "a calculated one from the Materials Project"}, "values": {"is_altermagnet": false, "largest_spin_moment_within_a_sphere_μB": 0.66}, "ground_state": {"method": "r²SCAN+U", "program": "dft", "energy_above_hull_meV_per_atom": 21, "magnetic_order": "antiferromagnetic"}, "notes_on_the_results": {"notes": ["In the calculated order, spins are parallel out to 5.14 Å, and opposed in all of the V2–V2 pairs at 5.16 Å and in all of the V4–V4 pairs at 5.16 Å. That leaves out the V atoms with smaller moments. An element's sites are numbered as they come in the structure. The real crystal's pattern can be another.", "It isn't an altermagnet, since a translation takes one spin's atoms to the other's, which makes the two spins' bands the same at every k-point. None of the orders that were searched is one.", "The remaining notes are on the crystal's structure and ground state.", "Another structure of this formula, one from the Materials Project in space group P1 too but with its atoms arranged differently, lies 9 meV per atom below the crystal."]}}